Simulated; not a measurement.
{"formula": "C12H14N2O4Zn", "space_group": "P-1", "property": "band gap", "method": {"name": "HSE06, without phonons or spin–orbit coupling, but for the values that name the coupling", "program": "dft", "known_error": ""}, "notes": ["Coordinates of k are in the reciprocal axes of the conventional cell."], "structure": {"cell": {"a": 7.752, "b": 8.567, "c": 10.335, "alpha": 94.69, "beta": 103.7, "gamma": 109.71}, "sites": [["N", "2i", 0.1199, 0.3478, 0.4904], ["N", "2i", 0.2529, 0.4923, 0.5125], ["H", "2i", 0.0653, 0.2874, 0.8945], ["H", "2i", 0.0863, 0.0892, 0.9099], ["H", "2i", 0.0859, 0.5362, 0.2928], ["H", "2i", 0.1292, 0.8817, 0.0831], ["H", "2i", 0.1836, 1.0143, 0.2924], ["H", "2i", 0.1621, 0.5668, 0.9298], ["H", "2i", 0.2693, 0.4173, 0.1686], ["H", "2i", 0.3468, 0.8128, 0.4853], ["H", "2i", 0.3984, 0.045, 0.8088], ["H", "2i", 0.4071, 0.8548, 0.9792], ["H", "2i", 0.3972, 0.3285, 0.0895], ["H", "2i", 0.4061, 0.5355, 0.0669], ["H", "2i", 0.4045, 0.0893, 0.4986], ["H", "2i", 0.4585, 0.705, 0.406], ["Zn", "2i", 0.0829, 0.1673, 0.6039], ["C", "2i", 0.0152, 0.6967, 0.6367], ["C", "2i", 0.0201, 0.5908, 0.7321], ["C", "2i", 0.0119, 0.8482, 0.1293], ["C", "2i", 0.152, 0.8629, 0.6651], ["C", "2i", 0.1594, 0.6484, 0.8552], ["C", "2i", 0.2935, 0.9178, 0.7894], ["C", "2i", 0.2966, 0.8115, 0.8834], ["C", "2i", 0.3978, 0.5548, 0.6282], ["C", "2i", 0.4005, 0.4481, 0.1378], ["C", "2i", 0.4271, 0.4723, 0.7428], ["C", "2i", 0.4809, 0.7927, 0.4963], ["C", "2i", 0.4714, 0.2789, 0.3781], ["O", "2i", 0.0873, 0.8956, 0.2736], ["O", "2i", 0.1438, 0.9617, 0.5728], ["O", "2i", 0.3133, 0.329, 0.7483], ["O", "2i", 0.3249, 0.1961, 0.2851]], "relaxed_in": "r²SCAN+rVV10", "starting_structure": "a measured one from the Crystallography Open Database"}, "values": {"band_gap_eV": 2.57, "gap_type": "direct", "valence_top_at": "zone-boundary point k = (0, 0.5, −0.5)", "conduction_bottom_at": "zone-boundary point k = (0, 0.5, −0.5)", "least_direct_gap_eV": 2.57, "band_gap_with_spin_orbit_eV": 2.57}, "ground_state": {"method": "r²SCAN+rVV10", "program": "dft", "energy_above_hull_meV_per_atom": 227, "band_gap_eV": 1.87, "magnetic_order": "none"}, "notes_on_the_results": {"notes": ["Spin–orbit coupling doesn't change the gap in r²SCAN on this structure, and so is taken not to change HSE06's.", "The remaining notes are on the crystal's structure and ground state.", "Its volume ends 5% smaller than in the measured structure from which it began. The calculation leaves out thermal and zero-point expansion."]}, "run_times": {"this_property": ["HSE06 single point with band energies (66 atoms, 18 k-points, bands at 6 k-points): 52 s on 32 vCPUs (Intel Xeon).", "r²SCAN single point, 2 runs (66 atoms): 9 s (18 k-points) and 44 s (75 k-points) on 16 vCPUs (Intel Xeon).", "r²SCAN single point with band energies, 2 runs (66 atoms, 18 k-points): 19 s (bands at 7 k-points) and 51 s (bands at 77 k-points) on 16 vCPUs (Intel Xeon).", "r²SCAN+SOC single point with band energies (66 atoms, 18 k-points, with a search for the band edges over many further k-points): 20 s on 16 vCPUs (AMD EPYC).", "Together these used 66 vCPU-minutes.", "Of these, the runs added for a study of the band edges with spin–orbit coupling (methods run: r²SCAN, r²SCAN+SOC) used 38 vCPU-minutes.", "A calculation may also rest on runs that weren't added for it."]}}